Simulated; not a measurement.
{"material": "amorphous SiO₂/largely crystalline HfO₂ with an oxide layer of 75% Al and 25% Lu", "family": "dipole layers between amorphous silica and largely crystalline hafnia", "design": {"dopant": "Al", "codopant": "Lu", "share": 25}, "added_cations_1e14_per_cm2": {"Al": 5.44, "Lu": 1.81}, "method": "Learned potentials made this structure. NEP89 quenched the two films, and PET-MAD relaxed them, and then, with every mass set to 25 u, melted the middle of the stack at 5000 K, held it at 3200 K for 4.5 ps, cooled it to 1400 K in 9 ps and then to 100 K, and relaxed it. r²SCAN at 500 eV (PAW, Γ point, dipole correction) then relaxed it for up to 12 steps, towards 0.12 eV/Å. Atoms tagged 0 stayed where the potentials put them, and those tagged 2 moved as one body. The undoped stacks' and crystalline oxides' values were calculated beforehand in the DFT code, with the same PAW files. A threshold shift is the vacuum step of a blank, which is the same stack with a layer of HfO₂, less this stack's.", "check_against_measurements": "This method missed its check: for six elements, differences between mean shifts were 0.32 V off, where 0.25 was allowed and predicting no change gives 0.44. That supports a large change's direction, and not its size. The other quantities are unchecked. Measured with Al alone, in other stacks: +40 mV for each 10¹⁴/cm² (Suarez-Segovia et al., IEEE Electron Device Letters), and +0.12 V for 0.56 nm of its oxide (Zheng et al., IEEE Transactions on Electron Devices, 2022). No measured shift was compared for Lu.", "limits": "There is no silicon channel, gate metal or fixed charge, and the layer was put at the interface by hand. The potentials have no explicit long-range electrostatics. PET-MAD's energies favour large dipoles more than r²SCAN's do, so it probably exaggerates differences between layers. The slab's free faces can set its gap. The melt's height is fixed by an assumed volume for each oxide, which the added thickness mostly repeats.", "note": "This is one small glass. Its step scatters from glass to glass by 0.6 to 1.2 V, depending on the layer, so only the mean of many is a prediction. A state's shares are as the DFT code divides it among the atoms, and another division would give other shares.", "zero_of_the_shifts": "The blank only adds HfO₂ to HfO₂, which should shift nothing, yet its vacuum step lies 0.26 ± 0.05 V from that of the stack with no layer, for an unknown cause. So the zero of these shifts is unsure by about that much, and those from the blank were mostly more negative than the measured ones. This layer's mean shift is negative from the blank and positive from the stack with no layer, so the calculation doesn't show which way it moves a threshold.", "threshold_shift_of_all_cells_V": {"mean": -0.041, "standard_error": 0.077, "cells": 127, "mean_from_the_stack_with_no_layer": 0.223}, "r2SCAN": {"vacuum_step_hafnia_less_silica_eV": -1.759, "slab_gap_eV": 4.33, "highest_filled_state_shares": {"O": 0.94, "Si": 0.0, "Hf": 0.04, "Al": 0.01, "Lu": 0.0}, "lowest_empty_state_shares": {"O": 0.4, "Si": 0.0, "Hf": 0.6, "Al": 0.0, "Lu": 0.0}, "threshold_shift_V": 0.2, "largest_force_left_eV_per_angstrom": 0.158, "dopants": {"Al": {"effective_coordination_number": 3.8, "oxygen_bond_angstrom": 1.765, "share_of_its_oxygens_on_Si": 0.44, "share_of_its_oxygens_on_Hf": 0.39}, "Lu": {"effective_coordination_number": 4.37, "oxygen_bond_angstrom": 2.174, "share_of_its_oxygens_on_Si": 0.44, "share_of_its_oxygens_on_Hf": 0.44}}, "Si_O_Si_bridges": 43, "oxygens_on_one_Si": 10, "O_O_bonds": 0}, "structure_from_the_learned_potentials": {"cell_angstrom": [10.5, 10.5, 29.0], "elements": "O O Si O O O O Si Si O O Si O O O Si O O Si Si Si O O Si O O O Si O O Si Si O O O O O Si Si O O O Si Si O O Si O O Si O O O O O O O O O Si O Si Si O O O O Si Si O O Si O Hf O Hf O Hf Hf O O Hf Hf O O O O Hf O O O O O O O Hf O Hf O Hf O Hf O O Hf O O Hf O O O Hf O Hf O O O O O Hf O O O Hf O O O O Hf Hf O Hf Hf Hf O O O Hf O O O O O Hf O Al O O O O Al O O O O Al Al O Al Lu O Al O Lu", "tags": "01110100010100111001001000001100110001001010111011101010000110101111011111221112112122221122211211111212211122222222111112111212122112122221122211111111111111111111", "positions_angstrom": [[2.293, 9.936, 7.381], [7.764, 0.424, 13.237], [5.551, 7.612, 12.169], [3.054, 5.32, 11.004], [10.026, 10.475, 7.586], [0.353, 3.769, 13.578], [7.614, 9.796, 6.278], [3.198, 8.731, 6.787], [0.568, 2.601, 8.854], [5.412, 1.326, 12.691], [9.346, 1.275, 5.49], [6.159, 10.469, 13.285], [1.461, 1.271, 8.862], [9.196, 4.045, 5.621], [4.426, 4.98, 13.279], [6.939, 6.143, 9.862], [9.809, 5.797, 12.298], [6.15, 9.936, 8.433], [1.002, 10.329, 8.281], [5.884, 5.384, 13.974], [3.392, 6.002, 7.663], [3.493, 7.612, 7.94], [7.271, 4.62, 10.301], [0.441, 7.893, 5.987], [5.853, 1.203, 6.472], [0.282, 7.858, 7.628], [1.754, 5.787, 7.73], [6.083, 5.442, 6.929], [8.37, 6.881, 10.173], [4.603, 0.461, 10.448], [0.398, 6.431, 8.439], [9.341, 2.633, 6.41], [6.993, 4.251, 13.909], [4.025, 2.949, 10.711], [2.081, 8.043, 5.715], [0.166, 2.857, 7.312], [4.703, 9.292, 6.305], [3.143, 4.099, 9.962], [6.062, 10.117, 6.817], [10.09, 9.16, 5.405], [2.891, 1.47, 12.524], [6.029, 2.026, 8.932], [3.316, 5.884, 12.482], [9.2, 10.286, 6.181], [0.852, 9.527, 9.735], [1.66, 3.64, 9.506], [0.333, 9.663, 11.286], [9.614, 5.577, 7.843], [7.298, 0.472, 10.6], [4.175, 1.58, 11.594], [9.735, 2.852, 9.731], [6.267, 6.156, 8.372], [6.416, 6.73, 13.208], [4.55, 5.86, 6.462], [1.37, 9.795, 12.487], [10.116, 6.56, 5.475], [7.469, 5.895, 6.155], [5.995, 3.833, 6.932], [8.076, 2.392, 7.39], [5.999, 0.547, 9.624], [3.959, 7.385, 12.422], [9.087, 5.544, 6.266], [8.333, 0.927, 11.765], [3.85, 4.76, 8.633], [9.937, 8.351, 11.636], [1.869, 5.964, 13.168], [5.861, 7.015, 10.696], [9.717, 6.883, 11.076], [6.465, 2.39, 7.415], [8.313, 2.525, 12.056], [0.41, 6.488, 10.023], [0.386, 5.378, 13.516], [6.239, 4.583, 19.864], [8.074, 0.816, 19.467], [4.598, 0.491, 21.585], [8.09, 1.753, 23.164], [1.021, 2.335, 17.938], [0.972, 6.212, 19.518], [2.708, 3.428, 18.175], [6.336, 2.904, 23.593], [4.725, 9.991, 17.812], [6.382, 8.634, 18.38], [9.836, 4.338, 22.062], [9.802, 4.626, 19.864], [4.597, 5.741, 21.58], [9.843, 0.462, 23.538], [1.087, 0.496, 21.581], [4.592, 7.0, 23.161], [0.864, 1.274, 14.788], [4.748, 7.423, 17.81], [9.846, 8.154, 23.591], [8.093, 8.469, 21.778], [4.595, 8.468, 21.773], [6.321, 7.154, 19.789], [9.83, 1.911, 19.674], [4.591, 1.753, 23.164], [6.224, 1.878, 19.511], [4.636, 5.955, 19.539], [7.965, 7.437, 17.849], [6.341, 3.248, 17.944], [9.62, 3.117, 15.989], [1.088, 1.754, 23.163], [2.054, 3.852, 15.985], [1.087, 3.22, 21.771], [1.089, 7.004, 23.158], [2.792, 1.936, 19.75], [0.908, 5.044, 17.861], [9.695, 3.376, 18.117], [6.347, 0.463, 23.536], [4.59, 3.215, 21.769], [2.839, 5.711, 23.523], [9.843, 9.59, 22.065], [8.086, 5.746, 21.581], [2.838, 4.334, 22.059], [8.087, 3.219, 21.773], [1.082, 5.744, 21.578], [1.906, 10.394, 17.717], [2.913, 7.121, 19.65], [2.75, 6.699, 16.403], [9.623, 8.673, 18.047], [4.304, 2.188, 17.795], [2.84, 8.151, 23.589], [9.943, 9.893, 19.72], [4.493, 0.799, 19.471], [9.701, 7.155, 19.664], [6.341, 5.711, 23.537], [2.923, 9.793, 19.905], [6.34, 8.153, 23.595], [2.894, 8.566, 18.213], [6.346, 9.586, 22.067], [8.098, 0.496, 21.582], [1.092, 0.841, 19.431], [8.041, 5.968, 19.42], [6.339, 4.338, 22.064], [8.086, 2.16, 17.952], [9.838, 2.905, 23.591], [2.84, 0.462, 23.532], [8.092, 7.001, 23.165], [2.839, 2.902, 23.589], [6.27, 9.871, 19.973], [7.916, 9.952, 18.006], [1.092, 8.47, 21.767], [9.837, 5.712, 23.533], [2.843, 9.586, 22.064], [5.913, 9.175, 12.345], [0.678, 3.006, 15.122], [9.794, 0.418, 11.396], [2.825, 4.602, 19.855], [10.294, 9.568, 16.429], [6.255, 2.426, 16.071], [1.433, 5.567, 16.193], [2.793, 10.371, 15.145], [5.582, 5.82, 15.488], [1.036, 7.832, 18.155], [4.48, 4.79, 17.789], [1.2, 0.01, 16.07], [2.016, 0.449, 13.59], [7.949, 4.635, 17.899], [4.373, 6.145, 16.593], [7.885, 2.64, 14.685], [0.177, 5.92, 15.037], [8.531, 3.553, 10.696], [5.838, 10.224, 14.816], [4.609, 0.797, 16.033]]}, "structure_after_r2SCAN": {"cell_angstrom": [10.5, 10.5, 29.0], "elements": "O O Si O O O O Si Si O O Si O O O Si O O Si Si Si O O Si O O O Si O O Si Si O O O O O Si Si O O O Si Si O O Si O O Si O O O O O O O O O Si O Si Si O O O O Si Si O O Si O Hf O Hf O Hf Hf O O Hf Hf O O O O Hf O O O O O O O Hf O Hf O Hf O Hf O O Hf O O Hf O O O Hf O Hf O O O O O Hf O O O Hf O O O O Hf Hf O Hf Hf Hf O O O Hf O O O O O Hf O Al O O O O Al O O O O Al Al O Al Lu O Al O Lu", "tags": "01110100010100111001001000001100110001001010111011101010000110101111011111221112112122221122211211111212211122222222111112111212122112122221122211111111111111111111", "positions_angstrom": [[2.293, 9.936, 7.381], [7.668, 0.327, 13.157], [5.332, 7.63, 12.067], [2.963, 5.383, 10.896], [10.026, 10.475, 7.586], [0.261, 3.615, 13.126], [7.614, 9.796, 6.278], [3.198, 8.731, 6.787], [0.568, 2.601, 8.854], [5.458, 1.36, 12.63], [9.346, 1.275, 5.49], [6.07, 10.374, 13.13], [1.461, 1.271, 8.862], [9.196, 4.045, 5.621], [4.026, 5.166, 13.321], [6.886, 6.079, 9.857], [9.515, 5.483, 11.886], [6.15, 9.936, 8.433], [1.002, 10.329, 8.281], [5.562, 5.462, 13.915], [3.392, 6.002, 7.663], [3.493, 7.612, 7.94], [7.363, 4.611, 10.3], [0.441, 7.893, 5.987], [5.853, 1.203, 6.472], [0.282, 7.858, 7.628], [1.754, 5.787, 7.73], [6.083, 5.442, 6.929], [8.24, 6.992, 10.024], [4.561, 0.504, 10.416], [0.398, 6.431, 8.439], [9.341, 2.633, 6.41], [6.614, 4.316, 13.61], [3.969, 2.996, 10.788], [2.081, 8.043, 5.715], [0.166, 2.857, 7.312], [4.703, 9.292, 6.305], [3.124, 4.11, 9.941], [6.062, 10.117, 6.817], [10.09, 9.16, 5.405], [2.945, 1.369, 12.608], [6.029, 2.026, 8.932], [3.032, 6.023, 12.349], [9.2, 10.286, 6.181], [0.751, 9.461, 9.664], [1.676, 3.634, 9.463], [0.216, 9.548, 11.191], [9.614, 5.577, 7.843], [7.275, 0.457, 10.561], [4.16, 1.594, 11.586], [9.789, 2.897, 9.813], [6.267, 6.156, 8.372], [6.066, 6.884, 13.294], [4.55, 5.86, 6.462], [1.371, 9.646, 12.259], [10.116, 6.56, 5.475], [7.469, 5.895, 6.155], [5.995, 3.833, 6.932], [8.076, 2.392, 7.39], [5.975, 0.557, 9.603], [3.713, 7.502, 12.242], [9.087, 5.544, 6.266], [8.291, 0.911, 11.722], [3.85, 4.76, 8.633], [9.826, 8.238, 11.634], [1.496, 6.055, 12.854], [5.753, 6.841, 10.728], [9.559, 6.854, 10.909], [6.465, 2.39, 7.415], [8.277, 2.502, 12.067], [0.368, 6.517, 10.01], [0.139, 5.21, 13.149], [5.555, 4.37, 19.379], [7.414, 0.608, 18.976], [3.902, 0.259, 21.105], [7.394, 1.521, 22.684], [0.369, 2.107, 17.473], [0.274, 6.004, 19.062], [2.077, 3.186, 17.742], [5.64, 2.672, 23.113], [4.086, 9.78, 17.35], [5.723, 8.415, 17.904], [9.14, 4.107, 21.582], [9.132, 4.424, 19.399], [3.901, 5.509, 21.1], [9.147, 0.23, 23.058], [0.39, 0.264, 21.1], [3.896, 6.768, 22.681], [0.463, 1.108, 14.387], [4.056, 7.222, 17.422], [9.15, 7.922, 23.111], [7.397, 8.237, 21.298], [3.899, 8.236, 21.292], [5.661, 6.937, 19.321], [9.155, 1.717, 19.212], [3.895, 1.521, 22.684], [5.581, 1.653, 19.034], [3.945, 5.758, 19.086], [7.32, 7.23, 17.373], [5.704, 3.077, 17.521], [9.124, 2.966, 15.496], [0.392, 1.522, 22.683], [1.522, 3.676, 15.63], [0.391, 2.988, 21.291], [0.393, 6.772, 22.678], [2.131, 1.699, 19.293], [0.225, 4.825, 17.423], [9.06, 3.167, 17.655], [5.65, 0.231, 23.056], [3.894, 2.983, 21.289], [2.143, 5.479, 23.043], [9.147, 9.359, 21.584], [7.39, 5.514, 21.101], [2.142, 4.102, 21.579], [7.391, 2.988, 21.293], [0.385, 5.512, 21.098], [1.182, 10.141, 17.321], [2.201, 6.904, 19.187], [2.167, 6.509, 15.951], [8.963, 8.481, 17.531], [3.671, 1.958, 17.353], [2.144, 7.919, 23.109], [9.264, 9.686, 19.223], [3.834, 0.559, 19.005], [9.024, 6.972, 19.205], [5.645, 5.479, 23.057], [2.266, 9.555, 19.441], [5.644, 7.921, 23.114], [2.206, 8.329, 17.74], [5.65, 9.354, 21.587], [7.402, 0.264, 21.102], [0.414, 0.63, 18.98], [7.379, 5.778, 18.942], [5.643, 4.106, 21.584], [7.444, 1.953, 17.439], [9.142, 2.673, 23.111], [2.144, 0.23, 23.051], [7.396, 6.769, 22.685], [2.143, 2.671, 23.109], [5.598, 9.644, 19.498], [7.248, 9.751, 17.523], [0.396, 8.239, 21.287], [9.14, 5.48, 23.053], [2.147, 9.355, 21.584], [5.79, 9.18, 12.082], [0.212, 2.825, 14.701], [9.739, 0.34, 11.39], [2.145, 4.38, 19.404], [9.647, 9.388, 15.914], [5.586, 2.372, 15.621], [0.853, 5.374, 15.839], [2.308, 10.135, 14.928], [5.305, 5.722, 15.479], [0.351, 7.568, 17.625], [3.776, 4.578, 17.357], [0.599, -0.203, 15.65], [1.792, 0.347, 13.368], [7.322, 4.426, 17.441], [3.778, 5.937, 16.182], [7.304, 2.56, 14.316], [-0.328, 5.693, 14.608], [8.738, 3.747, 10.898], [5.561, 10.047, 14.592], [4.132, 0.635, 15.611]]}, "run_times": ["melt and quench of 2 cells with the learned potential PET-MAD, 64 runs (164 atoms): 2,126 to 6,002 s each on 4 vCPUs (AMD EPYC, Intel Xeon).", "r²SCAN relaxation, 128 runs (164 atoms): 113 to 1,000 s each on 16 vCPUs (AMD EPYC, Intel Xeon).", "HSE06 single point, 4 runs (164 atoms): 379 to 558 s each on 16 vCPUs (AMD EPYC)."]}